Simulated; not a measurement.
{"formula": "Zn2SeS", "space_group": "P-4m2", "property": "self-trapping of a carrier as a small polaron", "of": {"carrier": "hole"}, "method": {"name": "r²SCAN supercell at one k-point, searched from several distortions in PBEsol, with the carrier's self-interaction avoided by taking its energy from an orbital of the distorted, neutral cell and its forces from a run with a twentieth of it", "program": "VASP 6.6.1, with our DFT code for the permittivities", "known_error": "In 34 cases in oxides and halides, of which only three were free holes, it agreed with measurement on whether a carrier traps itself."}, "notes": ["The remaining notes are on the crystal's structure and ground state.", "The gap in r²SCAN is typically 20 to 30% too narrow, by our tests."], "values": {"trapping_energy_eV": 0.0}, "structure": {"cell": {"a": 3.909, "c": 5.527}, "sites": [["Zn", "2g", 0, 0.5, 0.2629], ["Se", "1a", 0, 0, 0], ["S", "1c", 0.5, 0.5, 0.5]], "relaxed_in": "r²SCAN", "starting_structure": "a calculated one from the Materials Project"}, "ground_state": {"method": "r²SCAN", "program": "our DFT code", "energy_above_hull_meV_per_atom": 10, "magnetic_order": "none"}, "notes_on_the_results": {"notes": ["The supercell has 48 atoms, and its images lie 10.3 Å apart. In that cell, at one mean-value k-point, away from Γ, VASP relaxed five starting distortions with PBEsol, in which none bound the hole, and then the likeliest of them with r²SCAN. In r²SCAN, at that k-point, the undistorted cell's highest filled orbital is 51% on Se, 26% on S and 23% on Zn, counting only what lies within spheres about the atoms.", "No self-trapped hole was found. From the likeliest starting structure it spread too far to count as localised in both functionals, even when the forces that it exerts on the atoms were artificially increased. So the trapping energy is given as 0. A large polaron, wider than the cell, isn't ruled out.", "A starting distortion around a single atom was calculated for Se, S and Zn. The valence-band top is mixed with Zn's 3d levels, which r²SCAN puts too high. That favours a free hole, so a hole that would trap itself may have been missed."]}, "run_times": {"this_property": ["Our DFT code, r²SCAN single point (4 atoms, 96 k-points): 10 s on 4 vCPUs (AMD EPYC 7R43).", "Our DFT code, r²SCAN DFPT Γ-point phonons, permittivity and Born charges with their ground state (4 atoms, 245 k-points, further k-points of its own for the field's response): 20 s on 4 vCPUs (AMD EPYC 9R45)."]}}